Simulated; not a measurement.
{"formula": "HgHfS2", "space_group": "R3m", "property": "spin–orbit splittings at the band edges", "method": {"name": "r²SCAN with spin–orbit coupling", "program": "dft", "known_error": "In our tests on 11 semiconductors with no atom heavier than tellurium, r²SCAN's split-off energies were typically 5% under the measured ones (in Carrier and Wei, arXiv:cond-mat/0403409), while its gaps are usually too narrow, and its spin splittings have had only one test against measurement (Sakano et al., arXiv:1205.3005)."}, "notes": ["The bands, and so the gap, were made self-consistent with spin–orbit coupling, with no atom moved.", "Coordinates of k are in the reciprocal axes of the conventional cell."], "caution": "The crystal's structure or ground state is in some doubt; see the notes after the results.", "structure": {"cell": {"a": 3.598, "c": 26.434}, "sites": [["Hg", "3a", 0, 0, 0], ["Hf", "3a", 0, 0, 0.1688], ["S", "3a", 0, 0, 0.5572], ["S", "3a", 0, 0, 0.7803]], "relaxed_in": "r²SCAN+rVV10", "starting_structure": "a calculated one from the Alexandria database"}, "values": {"r²SCAN_gap_without_the_coupling_eV": 0.29, "r²SCAN_gap_with_the_coupling_eV": 0.3, "valence_top_at": "near k = (0.32, 0.34, 0.97)", "conduction_bottom_at": "near k = (0, 0.49, 0.89)", "valence_spin_splitting_meV": 14, "conduction_spin_splitting_meV": 2, "conduction_spin_splitting_coefficient_α_eV_Å": "under 0.05"}, "ground_state": {"method": "r²SCAN+rVV10", "program": "dft", "energy_above_hull_meV_per_atom": 47, "magnetic_order": "none"}, "notes_on_the_results": {"notes": ["Without the coupling, neither edge is a threefold level that lies clear of the other bands, so no split-off energy is given.", "Spins at the valence edge: the band's two branches lie 14 meV apart. The edge is a valley away from the k-points at which time reversal makes them meet, so it has no linear coefficient.", "Spins at the conduction edge: the band's two branches lie 2.2 meV apart. The edge lies 0.028 Å⁻¹ from the zone-boundary point k = (0, 0.5, 1), where time reversal makes them meet, and under 1 meV lower than the band there. Near that point they have no splitting that is linear in k, or one with a coefficient under 0.05 eV Å. The fit gives about 0.047, which is too small to be resolved here.", "The remaining notes are on the crystal's structure and ground state.", "The crystal's relaxation began in space group Cm with 4 atoms in the primitive cell, and ended within 0.03 Å of the higher symmetry of space group R3m.", "The crystal's strongest bonds, judged by their lengths, formed layers before its relaxation, and now form a three-dimensional network.", "In r²SCAN+rVV10, a gap as narrow as this crystal's is often half the real one, or less."]}, "run_times": {"this_property": ["r²SCAN single point, 2 runs (4 atoms): 10 s (98 k-points) and 22 s (384 k-points) on 4 vCPUs (Intel Xeon).", "r²SCAN single point with band energies, 3 runs (4 atoms, 243 k-points): from 24 s (bands at 30 k-points) to 48 s (bands at 366 k-points) on 4 vCPUs (Intel Xeon), summing to 1.7 min.", "r²SCAN+SOC single point with band energies (4 atoms, 160 k-points, with a search for the band edges over many further k-points): 26 s on 16 vCPUs (Intel Xeon).", "Together these used 16 vCPU-minutes."]}}